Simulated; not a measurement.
{"material": "amorphous Zn₇₉Si₂₁ oxide", "nominal_atomic_percent": {"O": 54.75, "Si": 9.5, "Zn": 35.75}, "how_its_cells_were_made": "The learned potential PET-MAD-S 1.6 cooled 6 melts of about 100 atoms (starting temperature 3500 to 4100 K) at 77 to 90 K/ps, with its pressure corrected to DFT's, to 45% of their starting temperature, and then to 300 K in a few ps. VASP, in r²SCAN+rVV10 without spin, then relaxed each glass's atoms and volume at 0 K. Springs kept the hot anions from pairing. So fast a quench leaves more disorder than a real glass has, and the composition may really crystallise or unmix.", "cell": "Number 2 of 6. One cell's values scatter about the glass's.", "atoms_in_the_cell": {"O": 56, "Si": 10, "Zn": 36}, "structure": {"method": "A learned potential's quench, last relaxed in r²SCAN+rVV10 by our DFT code.", "cubic_cell_side_angstrom": 10.791, "positions_angstrom": {"O": [[5.02, 1.16, 2.77], [4.79, 4.79, 3.88], [1.52, 5.55, 9.25], [10.06, 1.24, 0.71], [2.97, 7.81, 2.09], [8.37, 10.58, 6.61], [4.05, 5.85, 0.56], [5.64, 0.44, 5.27], [7.49, 8.01, 0.3], [0.61, 8.01, 3.05], [9.65, 2.34, 5.1], [0.84, 9.14, 10.07], [2.21, 2.94, 9.4], [5.39, 7.27, 2.31], [8.91, 8.6, 3.98], [7.25, 5.92, 3.99], [5.92, 9.64, 8.63], [6.04, 3.35, 1.48], [7.68, 0.75, 3.53], [1.47, 8.0, 5.79], [10.45, 3.87, 0.18], [5.86, 6.88, 8.56], [1.06, 6.31, 1.0], [9.92, 5.72, 5.55], [10.75, 10.68, 3.97], [9.67, 9.35, 1.52], [3.08, 7.42, 7.86], [0.24, 2.92, 2.59], [8.3, 7.51, 6.96], [1.94, 5.76, 3.48], [6.83, 3.41, 4.89], [0.16, 10.59, 7.26], [2.99, 9.78, 7.1], [2.41, 5.03, 6.08], [9.89, 4.24, 7.92], [5.78, 5.47, 6.17], [7.65, 5.28, 0.63], [6.45, 2.22, 7.92], [9.65, 6.78, 9.72], [9.27, 6.76, 2.16], [7.02, 0.2, 0.51], [3.92, 2.04, 6.72], [4.46, 8.47, 0.01], [7.74, 2.8, 10.32], [4.05, 7.77, 5.38], [2.14, 0.51, 1.34], [3.12, 10.11, 4.21], [8.61, 3.17, 1.93], [2.3, 2.33, 4.18], [8.87, 9.98, 9.05], [4.52, 1.45, 10.07], [2.99, 3.5, 1.34], [4.57, 4.6, 8.3], [7.35, 4.96, 8.32], [9.37, 1.6, 8.48], [6.16, 9.6, 3.17]], "Si": [[10.13, 2.75, 1.29], [1.64, 6.92, 2.36], [6.07, 0.34, 3.72], [9.47, 0.14, 7.79], [2.92, 8.26, 6.48], [5.89, 5.44, 7.82], [4.28, 7.34, 1.15], [7.46, 3.69, 0.82], [9.79, 8.18, 2.69], [6.22, 4.91, 4.69]], "Zn": [[2.87, 3.23, 5.74], [5.96, 2.16, 6.14], [8.27, 2.63, 3.82], [4.54, 8.68, 3.67], [8.13, 3.15, 8.4], [3.62, 5.97, 4.81], [2.87, 5.47, 7.94], [7.26, 6.75, 2.06], [4.07, 2.73, 8.6], [8.46, 7.0, 5.13], [6.22, 9.36, 10.64], [0.42, 1.7, 4.17], [3.06, 0.85, 2.96], [1.41, 9.85, 8.4], [9.08, 10.49, 4.86], [9.27, 8.61, 10.34], [9.84, 5.69, 0.59], [7.46, 9.02, 7.62], [0.9, 6.16, 5.37], [9.25, 6.09, 7.82], [2.68, 1.83, 0.12], [5.82, 0.7, 8.78], [3.72, 0.31, 5.83], [0.54, 10.45, 0.87], [5.55, 1.51, 0.91], [7.37, 6.48, 9.85], [1.91, 3.8, 2.88], [4.58, 4.47, 1.92], [0.47, 3.71, 9.09], [0.91, 7.23, 9.88], [2.45, 4.76, 10.75], [1.28, 9.5, 4.5], [4.53, 8.24, 8.85], [7.88, 10.14, 2.04], [8.55, 0.97, 10.25], [9.84, 3.87, 6.06]]}}, "density": {"method": "The volume that VASP's r²SCAN+rVV10 gave after the learned potential's quench.", "known_error": "It was 4% from the measured density (root mean square) in 45 oxide glasses and dense films.", "g_per_cm3": 4.67}, "thermal_conductivity": {"method": "Calculated by the harmonic theory of Allen and Feldman, in r²SCAN+rVV10 without spin, by our plane-wave PAW DFT code. That relaxed the cell's atoms again at its volume, to 0.003 eV/Å, and found its force constants by perturbation theory, at 500 eV and Γ. They were interpolated to 4×4×4 wavevectors, with the long-ranged forces of the Born charges. A mode's diffusivity sums its couplings to the others by the heat flux, and we gave that sum's delta function a Gaussian's standard deviation of 1 meV, which is four spacings of the lower half of the modes. The modes have Bose–Einstein statistics, and the structure is frozen at every temperature. Anharmonicity, the long free paths of sound waves, any electrons' heat and a film's interfaces are left out.", "known_error": "It usually reads low, and it failed its check on films. For about 55 bulk oxide glasses at room temperature, it gave a median 0.8 of the measured value, and 0.65 to 1.1 for eight in ten. About a quarter of those were measured as diffusivities, which we multiplied by our own heat capacities. For 19 oxide and nitride films the median was 0.8 too, but that range was 0.5 to 1.6, and it predicted the changes between one laboratory's films no better than assuming none. In–Zn and In–Ga–Zn oxides read 0.45 to 0.75, and no oxide of Hf or Zr could be checked. Other temperatures are nearly unchecked, and the cold values can be much lower still, as Si₃N₄'s was at 100 K.", "at_300_k_w_per_m_k": 0.672, "along_x_y_and_z_at_300_k_w_per_m_k": [0.654, 0.714, 0.649], "by_temperature_w_per_m_k": {"100 K": 0.42, "150 K": 0.528, "200 K": 0.595, "250 K": 0.641, "300 K": 0.672, "400 K": 0.712, "500 K": 0.735, "600 K": 0.75}}, "dielectric_response": {"method": "Perturbation theory in r²SCAN+rVV10 by our DFT code, on a shifted 2×2×2 mesh, with the ions' part from the harmonic modes at Γ. One soft mode can dominate that part in a cell.", "known_error": "These weren't themselves checked against measurements. In 356 oxide cells both constants were a median 2% above those of a method in VASP, whose static constant erred by about 25% against measured oxides. That one was 1.6 to 1.8 times too high for five of nine films with much La or Zr, and only 0.4 to 0.6 of the four highest measured constants, those of Nb₂O₅, SrTa₂O₆, LaLuO₃ and a bismuth borate.", "electronic_dielectric_constant": 3.45, "static_dielectric_constant": 10.3, "mean_born_charges_e": {"O": -1.89, "Si": 3.13, "Zn": 2.07}}, "run_times": ["r²SCAN+rVV10 relaxation, perturbation theory with a field and Allen–Feldman sums in our DFT code (102 atoms): 586 s on 16 vCPUs (AMD EPYC)."]}